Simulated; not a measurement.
{"formula": "Ca3Au2Ga9", "space_group": "Immm", "property": "orbital make-up of the electronic states", "method": {"name": "r²SCAN, with Löwdin's projections of the states", "program": "our DFT code", "known_error": "In our tests on 61 crystals, our DFT code and VASP agreed within 0.05 eV on a centre and 1 point on a share nine times in ten, but another choice of orbitals often changes a share by 10 to 60% of itself, and typically moves a centre by 0.1 eV, or by 0.3 for an early metal's d and 0.7 for a metal's p."}, "notes": ["Our DFT code projects the states on free atoms' orbitals, made orthogonal by Löwdin's method, and our own script averages over energy, so counts and shares are approximate.", "A shell's centre is the mean energy of the middle 80% of its filled states, over all its element's atoms, and its marks are the means around their 10% and 90% points. Its count includes its share of the bonds, so a formally empty shell has one too.", "Energies are from the Fermi level, and states are counted down to −12 eV, or −17 for Ga 4s and Ga 4p. A shell may have gaps between its marks, so its centre is a mean and needn't be a level. Weight in a distant band can pull a mark far out, and the centre too.", "Densities of states are of both spins, and are converged to about 5%, except beside narrow peaks and in dips. Those at the Fermi level are averaged over about 0.1 eV, so beside a steep edge they take in its tail.", "The rest of the states lies in shells that aren't named, such as most elements' outer s, or in no orbital, as between the atoms. Most metals' empty p shells aren't projected on, so their neighbours' counts and shares take in part of that weight.", "The empty d shell of Ca is projected on for the shares, and not for the counts.", "The d shell of Ca is wide enough to take in part of the neighbours' states, so its weight at the Fermi level can be too high.", "These states are calculated without spin–orbit coupling, which would split Au 5d."], "values": {"filled_shells": {"Au 5d": {"electrons_per_atom": 9.6, "centre_eV": -5.37, "lower_mark_eV": -6.6, "upper_mark_eV": -3.8}, "Ga 4s": {"electrons_per_atom": 1.1, "centre_eV": -6.81, "lower_mark_eV": -10.0, "upper_mark_eV": -2.2}, "Ga 4p": {"electrons_per_atom": 2.4, "centre_eV": -3.52, "lower_mark_eV": -8.2, "upper_mark_eV": -0.8}}, "states_at_the_fermi_level_per_eV_per_atom": 0.23, "mean_states_per_eV_per_atom_in_ranges_from_the_fermi_level": {"−1.5 to 0 eV": 0.32, "−0.3 to 0 eV": 0.21, "0 to 0.3 eV": 0.26, "0 to 1.5 eV": 0.31}, "shares_at_the_fermi_level_percent": {"Ga 4p": 47, "Ca 3d": 22, "Ga 4s": 17, "Au 5d": 5, "the rest": 10}, "states_at_the_fermi_level_per_eV_per_atom_of_its_element": {"Ca 3d": 0.24, "Au 5d": 0.077, "Ga 4s": 0.062, "Ga 4p": 0.17}}, "structure": {"cell": {"a": 4.326, "b": 9.719, "c": 12.741}, "sites": [["Ca", "2a", 0, 0, 0], ["Ca", "4i", 0, 0, 0.3052], ["Au", "4h", 0, 0.1964, 0.5], ["Ga", "2d", 0.5, 0, 0.5], ["Ga", "8l", 0, 0.2785, 0.1436], ["Ga", "8l", 0, 0.3699, 0.3395]], "relaxed_in": "r²SCAN", "starting_structure": "a calculated one from the Alexandria database"}, "ground_state": {"method": "r²SCAN", "program": "our DFT code", "energy_above_hull_meV_per_atom": 43, "magnetic_order": "none"}, "notes_on_the_results": {"notes": ["Within 1.5 eV of the Fermi level the density of states, per eV and atom and averaged over about 0.1 eV, is highest (0.46) at the lower end of that range. Within 1.5 eV of the Fermi level it is lowest (0.21) at −0.15 eV."]}, "run_times": {"this_property": ["Our DFT code, r²SCAN single point with density of states, 2 runs (14 atoms, 9×9×9 k-mesh, 17×17×17 k-mesh for the density of states): 1.8 to 2.2 min each on 16 vCPUs (AMD EPYC).", "Of these, the runs added for the analysis of the shells (methods run: r²SCAN) used 28 vCPU-minutes.", "Of these, the runs added for the analysis of the Fermi level (methods run: r²SCAN) used 36 vCPU-minutes.", "A calculation may also rest on runs that weren't added for it."]}}